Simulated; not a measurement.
{"formula": "Ti6PdAl", "space_group": "C2/m", "property": "magnetic moments under pressure", "method": {"name": "r²SCAN, from cells of slightly less and more volume with the shape and atoms relaxed, at 0 K", "program": "dft", "known_error": "In our tests of r²SCAN on three strongly magnetic metals, the net moment's fall with pressure was within 12% of the measured one in two of them, but three times too small in YFe₂, and in 29 crystals whose d ln m/d ln V was 1 or more, another meta-GGA found no magnetic order in half, and typically differed by a factor of two in the rest."}, "notes": ["The remaining notes are on the crystal's structure and ground state.", "r²SCAN can give a metal moments that are too large, or that the real one lacks, and can choose the wrong order."], "caution": "The crystal's structure or ground state is in some doubt; see the notes after the results.", "structure": {"cell": {"a": 5.469, "b": 9.131, "c": 5.358, "beta": 99.55}, "sites": [["Ti", "4i", 0.252, 0, 0.4733], ["Ti", "8j", 0.1386, 0.2358, 0.7421], ["Pd", "2a", 0, 0, 0], ["Al", "2b", 0, 0.5, 0]], "relaxed_in": "r²SCAN", "starting_structure": "a calculated one from the Alexandria database"}, "values": {"log_moment_slope_with_log_volume": 2.45, "hydrostatic_bulk_modulus_GPa": 114}, "ground_state": {"method": "r²SCAN", "program": "dft", "energy_above_hull_meV_per_atom": 83, "magnetic_order": "antiferromagnetic", "kind_of_order_is_decided_in_this_method": false}, "notes_on_the_results": {"notes": ["With 2% less and more volume (steps of 0.02 in ln V), and the shape and atoms relaxed, in the same magnetic order, the pressure changes by +2.37 and −2.19 GPa, which is a bulk modulus of 114 GPa. Each 1% of volume changes a by 0.35%, b by 0.33% and c by 0.34%, and the angles too.", "The integral of the spin density's size, which is 0.61 μB per atom, changes by −4.96% when squeezed and by +4.84% when stretched, so d ln m/d ln V is 2.45.", "The remaining notes are on the crystal's structure and ground state.", "The magnetic order is undecided, since the lowest states are too close to rank with confidence.", "In its magnetic order, a distortion strains the crystal by up to 0.8% and shifts atoms by up to 0.03 Å, which is averaged out in the structure that is given."]}, "run_times": {"this_property": ["r²SCAN relaxation in a fixed cell, 9 runs (16 atoms, 324 k-points, spin-polarised): from 59 s (2 steps) to 2.7 min (3 steps) on 16 vCPUs, summing to 17 min."]}}